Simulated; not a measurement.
{"formula": "NaAlP2O7", "space_group": "P2_1/c", "property": "Seebeck coefficient against doping and temperature", "of": {"carriers": "holes"}, "method": {"name": "Boltzmann equation at a constant relaxation time, on HSE06's bands with spin–orbit coupling, as our own script fitted them to its levels and r²SCAN's", "program": "The DFT code and BoltzTraP2 26.3.1", "known_error": "In our only tests with gaps over 1 eV in r²SCAN, on three oxides and TiCoSb, whose gaps reach 2.2 eV, it fell short of all 14 measured coefficients, typically by a third. Our checks add no k-points between the lines that a note describes, so a value can occasionally be off by several times what they show, above all where many bands cross near an edge, as in a supercell."}, "notes": ["Each mass is that of one parabolic band with as many holes and the same conductivity or Seebeck coefficient.", "The values without an axis are for grains of all orientations side by side. In so low a symmetry the axes are the conductivity's principal ones, which are found anew at each doping and temperature.", "While one sign of carrier conducts, the coefficient depends on how the relaxation time changes with energy, and not on its length. The second set of values has scattering in proportion to the density of states, which in doped crystals missed measurements by more, nearly always falling short, and sometimes had the wrong sign.", "The highest power factor is sought among the dopings of 10¹⁷ to 10²¹ per cm³ that give the coefficient the carriers' own sign, and leave the Fermi level within 0.5 eV of the gap.", "Doping only moves the Fermi level in the static crystal's bands, which is crude at 10²¹ per cm³. Phonon drag and polarons are left out, and whether the crystal can be so doped or so heated isn't calculated.", "The remaining notes are on the crystal's structure and ground state.", "The gap in r²SCAN is typically 20 to 30% too narrow, by our tests."], "values": {"net_doping_per_cm3": [1e+18, 1e+19, 1e+20, 1e+21], "seebeck_coefficient_microvolt_per_K": {"300 K": [681, 483, 286, 104], "600 K": [746, 548, 350, 154], "900 K": [779, 580, 382, 184]}, "seebeck_coefficient_with_scattering_by_density_of_states_microvolt_per_K": {"300 K": [646, 447, 252, 76], "600 K": [713, 515, 317, 122], "900 K": [749, 550, 352, 154]}, "seebeck_coefficient_by_axis_microvolt_per_K": {"best conducting": {"300 K": [679, 481, 284, 99], "600 K": [738, 540, 341, 143], "900 K": [768, 569, 371, 171]}, "second": {"300 K": [690, 492, 296, 116], "600 K": [757, 558, 360, 163], "900 K": [787, 589, 390, 191]}, "third": {"300 K": [675, 476, 278, 101], "600 K": [773, 575, 378, 197], "900 K": [818, 620, 422, 227]}}, "conductivity_over_relaxation_time_1e18_per_ohm_m_s": {"300 K": [0.0076, 0.076, 0.75, 6.8], "600 K": [0.0061, 0.061, 0.61, 5.4], "900 K": [0.0048, 0.048, 0.47, 4.3]}, "conductivity_over_relaxation_time_by_axis_1e18_per_ohm_m_s": {"best conducting": {"300 K": [0.015, 0.15, 1.5, 14], "600 K": [0.012, 0.12, 1.2, 10], "900 K": [0.0089, 0.089, 0.87, 7.7]}, "second": {"300 K": [0.0053, 0.053, 0.53, 5.1], "600 K": [0.0047, 0.047, 0.46, 4.3], "900 K": [0.0038, 0.038, 0.38, 3.5]}, "third": {"300 K": [0.0021, 0.021, 0.21, 1.7], "600 K": [0.0018, 0.018, 0.18, 1.7], "900 K": [0.0017, 0.017, 0.17, 1.6]}}, "fermi_level_below_the_valence_band_top_eV": {"300 K": [-0.15, -0.09, -0.02, 0.07], "600 K": [-0.34, -0.22, -0.1, 0.04], "900 K": [-0.56, -0.38, -0.2, -0.01]}, "conductivity_mass_in_electron_masses": {"300 K": [3.7, 3.7, 3.8, 4.2], "600 K": [4.6, 4.6, 4.6, 5.2], "900 K": [5.9, 5.9, 6.0, 6.6]}, "seebeck_mass_in_electron_masses": {"300 K": [4.3, 4.3, 4.2, 3.8], "600 K": [3.5, 3.5, 3.5, 3.2], "900 K": [3.0, 3.0, 3.0, 2.8]}, "highest_power_factor_over_relaxation_time_1e10_W_per_m_K2_s": {"300 K": 8.7, "600 K": 13, "900 K": 14}, "doping_at_that_power_factor_per_cm3": {"300 K": 4e+20, "600 K": 7e+20, "900 K": 9e+20}, "seebeck_coefficient_at_that_power_factor_microvolt_per_K": {"300 K": 164, "600 K": 183, "900 K": 194}, "gap_of_these_bands_eV": 7.46}, "structure": {"cell": {"a": 7.209, "b": 7.679, "c": 9.326, "beta": 111.75}, "sites": [["Na", "4e", 0.2091, 0.0248, 0.2033], ["Al", "4e", 0.2395, 0.0098, 0.7529], ["P", "4e", 0.1708, 0.7925, 0.4546], ["P", "4e", 0.4267, 0.2454, 0.0479], ["O", "4e", 0.0242, 0.5837, 0.8444], ["O", "4e", 0.1426, 0.6037, 0.3993], ["O", "4e", 0.1876, 0.6947, 0.1209], ["O", "4e", 0.3067, 0.2095, 0.8794], ["O", "4e", 0.3134, 0.136, 0.6136], ["O", "4e", 0.3779, 0.6453, 0.9411], ["O", "4e", 0.5002, 0.5814, 0.3559]], "relaxed_in": "r²SCAN", "starting_structure": "a measured one from the Crystallography Open Database"}, "ground_state": {"method": "r²SCAN", "program": "dft", "energy_above_hull_meV_per_atom": 0, "magnetic_order": "none"}, "notes_on_the_results": {"notes": ["The bands are r²SCAN's, corrected by a fit to HSE06's own levels at 36 k-points. Near the edges the fit misses a point that is left out of it by about 1 meV, on average.", "The bands have a gap of 7.46 eV, against a gap of 6.30 eV in r²SCAN with spin–orbit coupling.", "Within 0.3 eV of their top, the valence bands have maxima at Γ (one valley), at the zone-boundary point k = (0.5, 0, 0) (one valley, 0.14 eV lower) and at a point near k = (0.38, 0.12, −0.65) (2 valleys, 0.26 eV lower). Here k is in the reciprocal axes of the conventional cell. Valleys with a barrier of under 15 meV between them count as one. Where two bands cross, the interpolation can make the crossing look like a valley.", "The sums count the calculated bands' states within 1.2 eV of the band edges, with BoltzTraP2's limit on the Fermi function's argument (fd._FD_XMAX) set to 60. For the second set, our script finds the mean squared velocity at each energy in bins of 0.005 meV, on up to eight randomly shifted k-meshes.", "BoltzTraP2 interpolated the bands from 764 k-points that symmetry leaves distinct, and misses further points near the edges by about 1 meV. The crystal's lattice planes lie up to 8.7 Å apart, so each k-point near a band edge was put on a line of 16 across the zone, at right angles to those planes. As a check, the sums were repeated with lines of half as many, and with a Fourier series that is smoother from one line to the next, each time with other random shifts. That changes the given tables of Seebeck coefficients and conductivities by 2% or less, with a coefficient's size taken as at least 86 μV/K and at most 500."]}, "run_times": {"this_property": ["r²SCAN+SOC single point with band energies, 5 runs (44 atoms, 24 k-points): from 36 s (bands at 40 k-points) to 2.0 min (bands at 32 k-points) on 16 vCPUs, summing to 5.6 min.", "Gaussian-process model of a hybrid's correction to the bands, 3 runs: 1 to 2 s each on 4 vCPUs (Intel Xeon), summing to 4 s.", "HSE06+SOC single point with band energies, 5 runs (44 atoms, 12 k-points, bands at 6 k-points, light settings): 2.2 to 2.7 min each on 32 vCPUs (Intel Xeon), summing to 12 min.", "r²SCAN+SOC single point with band energies, 11 runs (44 atoms, 24 k-points): from 2.8 min (bands at 60 k-points) to 19 min (bands at 59 k-points) on 16 vCPUs (Intel Xeon), summing to 61 min.", "BoltzTraP2, band interpolation and Boltzmann transport, 3 runs (44 atoms, 18 bands): from 19 s to 21 s (both of those: 764 irreducible k-points) on 4 vCPUs (AMD EPYC), summing to 60 s.", "BoltzTraP2, band interpolation and search for valleys (44 atoms, 18 bands, 116 irreducible k-points): 3 s on 4 vCPUs (AMD EPYC).", "Together these used 24 vCPU-hours."]}}